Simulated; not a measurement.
{"formula": "Ti2Fe2Co2InAl", "space_group": "P-4m2", "property": "relaxed structure and formation energy", "method": {"name": "r²SCAN", "program": "dft", "known_error": "On magnetic metals in our tests, it missed measured formation enthalpies by 0.08 eV per atom and volumes by 2% on average. Its competing phases and elements may have used any of our builds. Put on one zero, their energies agreed within 0.13 meV per atom in nine of ten, but about one magnetic run in fifty ended in another state."}, "notes": ["A learned potential took the relaxation's first steps, and DFT finished it. No distortion of lower symmetry was looked for, except any that an order of spins or orbitals brings, so the crystal may be unstable against one.", "The hull is built from a list of measured and predicted phases of these elements, in the same method. Most of those were relaxed by a learned potential and then loosely by DFT, which in a few left the potential's cell as it was.", "In our tests the cohesive energies of 22 transition metals missed by 0.4 eV per atom on average, and a compound carries its elements' errors in proportion.", "The states at the Fermi level are averaged over about 0.1 eV.", "A label such as Ti1 counts that element's sites, in the structure's order.", "Our list of phases has no other structure of this formula, so none was compared.", "r²SCAN puts the magnetic metals Cr, Fe and Co too low in energy beside many of their compounds, so one that has been made can seem unstable, most of all where that element is among its competing phases. In our tests, the formation energies of CoSb, Co₂P, Zr₂Co, HfCo₂, FeGe, FeSi and Cr₃Si lay about 0.1 to 0.2 eV per atom above measured ones, but those of Pt's alloys with Cr or Fe (CrPt₃, FePt, FePt₃ and Fe₃Pt) lay about as far below.", "r²SCAN can give a metal moments that are too large, or that the real one lacks, and can choose the wrong order."], "structure": {"cell": {"a": 4.275, "c": 5.888}, "sites": [["Ti", "1a", 0, 0, 0], ["Ti", "1c", 0.5, 0.5, 0.5], ["Fe", "2g", 0, 0.5, 0.2616], ["Co", "2g", 0, 0.5, 0.735], ["In", "1b", 0.5, 0.5, 0], ["Al", "1d", 0, 0, 0.5]], "relaxed_in": "r²SCAN", "before_relaxation": {"source": "a calculated one from the Open Quantum Materials Database", "space_group": "P-4m2", "cell": {"a": 4.171, "c": 5.942}, "sites": [["Ti", "1a", 0, 0, 0], ["Ti", "1c", 0.5, 0.5, 0.5], ["Fe", "2g", 0, 0.5, 0.2628], ["Co", "2g", 0, 0.5, 0.7368], ["In", "1b", 0.5, 0.5, 0], ["Al", "1d", 0, 0, 0.5]]}}, "values": {"formation_energy_eV_per_atom": -0.257, "energy_above_hull_meV_per_atom": 140, "cohesive_energy_eV_per_atom": 4.52, "band_gap_eV": 0.0, "states_at_fermi_level_per_eV_per_atom": 0.38, "unenhanced_sommerfeld_coefficient_mJ_per_K2_per_mol_of_atoms": 0.89, "density_g_per_cm3": 7.21, "volume_Å3_per_atom": 13.45, "magnetic_order": "antiferromagnetic", "kind_of_order_is_decided_in_this_method": true, "net_moment_μB_per_formula_unit": 0.0, "dimensions_of_bonding": 3, "is_polar": false, "nearest_neighbours_Å": {"Co–Al": 2.55, "Ti–Co": 2.55, "Ti–Fe": 2.56, "Fe–In": 2.63}, "neighbours": {"Ti1": "4 Fe at 2.63 Å, 4 Co at 2.65 Å, 2 Al at 2.94 Å and 4 In at 3.02 Å", "Ti2": "4 Co at 2.55 Å, 4 Fe at 2.56 Å, 2 In at 2.94 Å and 4 Al at 3.02 Å", "Fe": "4 Ti (2 at 2.56 and 2 at 2.63 Å), 2 Al at 2.56 Å, 2 In at 2.63 Å and 6 Co (1 at 2.79, 4 at 3.02 and 1 at 3.10 Å)", "Co": "4 Ti (2 at 2.55 and 2 at 2.65 Å), 2 Al at 2.55 Å, 2 In at 2.65 Å and 6 Fe (1 at 2.79, 4 at 3.02 and 1 at 3.10 Å)", "In": "4 Fe at 2.63 Å, 4 Co at 2.65 Å and 6 Ti (2 at 2.94 and 4 at 3.02 Å)", "Al": "4 Co at 2.55 Å, 4 Fe at 2.56 Å and 6 Ti (2 at 2.94 and 4 at 3.02 Å)"}, "lowest_mixture_of_other_formulas": [{"formula": "Co2TiAl", "space_group": "Fm-3m", "share_of_atoms": 0.473, "formation_energy_eV_per_atom": -0.604, "structure_is_from": "the Materials Project"}, {"formula": "TiFe2", "space_group": "Fd-3m", "share_of_atoms": 0.245, "formation_energy_eV_per_atom": -0.218, "structure_is_by_analogy": true}, {"formula": "Ti2In5", "space_group": "P4/mbm", "share_of_atoms": 0.175, "formation_energy_eV_per_atom": -0.251, "structure_is_from": "the Materials Project"}, {"formula": "Fe4Co", "space_group": "I4/mmm", "share_of_atoms": 0.067, "formation_energy_eV_per_atom": -0.109, "structure_is_from": "Alexandria"}, {"formula": "Fe5Al", "space_group": "C2/m", "share_of_atoms": 0.04, "formation_energy_eV_per_atom": -0.138, "structure_is_by_analogy": true}], "energy_above_that_mixture_meV_per_atom": 140}, "notes_on_the_results": {"notes": ["The formation energy is relative to ω-Ti (lower in r²SCAN than its usual form), ferromagnetic bcc Fe, ferromagnetic fcc Co (lower in r²SCAN than its usual form), tetragonal In and fcc Al.", "The TiFe₂ in the mixture lies 7 meV per atom below a measured form, which is in space group P6_3/mmc (COD 1539904)."]}, "run_times": {"relaxation_and_ground_state": ["The learned potential PET-OMat, first guess at the structure, which DFT may not use (8 atoms): 10 s on 4 vCPUs (AMD EPYC).", "r²SCAN single point, 4 runs (8 atoms, spin-polarised): from 45 s to 66 s (both of those: 392 k-points, light settings) on 4 vCPUs (AMD EPYC), summing to 3.5 min.", "r²SCAN single point (16 atoms, 256 k-points, spin-polarised, light settings): 29 s on 16 vCPUs (AMD EPYC).", "r²SCAN relaxation, 8 runs (spin-polarised): from 16 s (8 atoms, 392 k-points, 5 steps) to 79 s (16 atoms, 196 k-points, 7 steps) on 16 vCPUs (AMD EPYC), summing to 5.1 min.", "r²SCAN relaxation (8 atoms, 392 k-points, 6 steps): 27 s on 4 vCPUs (AMD EPYC).", "r²SCAN single point, 19 runs: from 11 s (8 atoms, 490 k-points, light settings) to 71 s (8 atoms, 490 k-points, spin-polarised, light settings) on 4 vCPUs (AMD EPYC), summing to 11 min.", "r²SCAN single point, 10 runs (spin-polarised): from 20 s (16 atoms, 250 k-points, light settings) to 51 s (16 atoms, 432 k-points) on 16 vCPUs (AMD EPYC), summing to 5.1 min.", "r²SCAN single point with band energies (8 atoms, 864 k-points, bands at 354 k-points, spin-polarised): 33 s on 16 vCPUs (AMD EPYC).", "Together these used 4.0 vCPU-hours."]}}